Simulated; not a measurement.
{"formula": "Pb4FeSb6S14", "space_group": "P2_1/c", "property": "a calculation that gave no result", "of": "the electronic and static permittivities, Born charges and optical vibrations at Γ", "method": {"name": "the dielectric response, starting from the crystal as relaxed in HSEsol", "program": "Our DFT code and perhaps", "in_general": "Perturbation theory gives the electronic permittivity and, except in most magnets, the Born charges. Where it can't take the ground state's functional, another stands in. Harmonic vibrations give the ions' part. Against measurements, r²SCAN's electronic permittivity was typically 5% off (HSE06's 2%), at worst 31% high or 66% low, and the top frequency 3%. Across 120 crystals, r²SCAN's static permittivity was typically 4% off below 20, and 21% above. Our DFT code gives the electrons' response and force constants. A repeat uses VASP. Our own scripts take slopes where runs give only forces or Berry phases, impose symmetry and sum rules, find the modes, and apply Gonze and Lee's formulas."}, "notes": ["Its times may leave out other runs that it had begun."], "structure": {"cell": {"a": 3.996, "b": 19.027, "c": 15.565, "beta": 91.77}, "sites": [["Pb", "4e", 0.0335, 0.1388, 0.1813], ["Pb", "4e", 0.0603, 0.2406, 0.4245], ["Fe", "2a", 0, 0, 0], ["Sb", "4e", 0.3848, 0.6591, 0.8705], ["Sb", "4e", 0.3732, 0.5509, 0.1028], ["Sb", "4e", 0.4018, 0.0605, 0.8172], ["S", "4e", 0.0162, 0.6042, 0.5828], ["S", "4e", 0.0281, 0.0069, 0.2847], ["S", "4e", 0.0521, 0.1025, 0.5016], ["S", "4e", 0.0895, 0.2016, 0.7212], ["S", "4e", 0.4269, 0.7308, 0.4489], ["S", "4e", 0.448, 0.6602, 0.1837], ["S", "4e", 0.477, 0.5446, 0.4053]], "relaxed_in": "HSEsol", "starting_structure": "a measured one from the Crystallography Open Database"}, "notes_on_the_results": {"notes": ["It was stopped before it finished."]}, "run_times": {"this_calculation": ["Our DFT code, HSEsol DFPT Γ-point phonons with their ground state, unfinished (50 atoms, 5 k-points, spin-polarised): 20 h on 32 vCPUs (Intel Xeon).", "Our DFT code, HSEsol single point (50 atoms, 8 k-points, spin-polarised): 7.3 h on 16 vCPUs (Intel Xeon).", "Our DFT code, HSEsol DFPT permittivity and Born charges with their ground state, unfinished (50 atoms, 8 k-points, spin-polarised): 16 h on 32 vCPUs (AMD EPYC).", "Together these used 1270 vCPU-hours."]}}